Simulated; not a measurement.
{"formula": "Pb4Zr3TiO12", "space_group": "P1", "property": "surface energy and band edges", "of": {"face": "(0 1 2)", "terminations": ["half a plane of O, with 3 O at 0.13 Å beneath it as cut", "half a plane of O, with Zr3TiO4 at 1.91 Å beneath it as cut"]}, "method": {"name": "r²SCAN on a slab", "program": "dft"}, "notes": ["The cut leaves half of one plane on each side, and a face that ends in a whole plane can have very different values.", "The slab's two sides differ, so its energy and stress are their means, and any pair of numbers is in the order of the terminations.", "The slab is bare and stoichiometric. A learned potential (PET-OMat) chose its cut.", "The values leave out spin–orbit coupling.", "The remaining notes are on the crystal's structure and ground state.", "In a wide-gap oxide of Ti, V, Nb, Ta, Mo or W, the gap in r²SCAN is typically 0 to 15% below the measured edge of absorption, by our tests.", "With spin–orbit coupling a gap in r²SCAN is usually too narrow, so it needn't be nearer the real one than the gap without."], "caution": "Some of these results are doubtful; see the notes after them.", "structure": {"cell": {"a": 5.81, "b": 5.876, "c": 10.075, "alpha": 73.4, "beta": 90.15, "gamma": 60.12}, "sites": [["Pb", "1a", 0, 0, 0], ["Pb", "1a", 0.2376, 0.5019, 0.7444], ["Pb", "1a", 0.4798, 0.0087, 0.476], ["Pb", "1a", 0.7277, 0.5178, 0.2364], ["Zr", "1a", 0.1369, 0.6946, 0.3721], ["Zr", "1a", 0.6442, 0.6903, 0.8777], ["Zr", "1a", 0.892, 0.1885, 0.6255], ["Ti", "1a", 0.3901, 0.1994, 0.1219], ["O", "1a", 0.0122, 0.8871, 0.5159], ["O", "1a", 0.0321, 0.3847, 0.0228], ["O", "1a", 0.0361, 0.3901, 0.4848], ["O", "1a", 0.2971, 0.8864, 0.7402], ["O", "1a", 0.3059, 0.9024, 0.2602], ["O", "1a", 0.3111, 0.3876, 0.2541], ["O", "1a", 0.5038, 0.9061, 0.0148], ["O", "1a", 0.5144, 0.39, 0.5116], ["O", "1a", 0.5263, 0.3901, -0.0004], ["O", "1a", 0.7748, 0.9036, 0.2382], ["O", "1a", 0.8227, 0.8853, 0.7706], ["O", "1a", 0.82, 0.3858, 0.7708]], "relaxed_in": "r²SCAN", "starting_structure": "a calculated one from the Materials Project", "slab": {"atoms": 200, "thickness_A": 20.7, "surface_cell": {"a": 11.62, "b": 11.72, "gamma": 89.7}}}, "values": {"mean_surface_energy_J_per_m2": null, "ionisation_energy_eV": null, "electron_affinity_eV": null}, "ground_state": {"method": "r²SCAN", "program": "dft", "energy_above_hull_meV_per_atom": 35, "magnetic_order": "none"}, "notes_on_the_results": {"notes": ["As cut, the slab has an electric field inside, from a polar cut or from charge that passes between its sides, and it wasn't relaxed. Another termination of this face needn't have one. Such a field tilts a slab's levels, and makes its energy depend on its thickness. So its figures are unreliable, and none is given as a value.", "The cut breaks 5.1 Zr–O (2.01 to 2.26 Å), 2.2 Pb–O (2.43 to 2.74 Å) and 0.7 Ti–O (1.88 Å) bonds per nm², besides 6.6 Pb–O (2.82 to 2.98 Å) contacts, for the two new faces together."], "on_the_method": {"known_error": "None applies, since it gives no value."}}, "run_times": {"this_property": ["The learned potential PET-OMat, first guess at the structure, which DFT may not use (20 atoms): 10 s on 4 vCPUs (AMD EPYC).", "The learned potential PET-OMat, screening and relaxations of candidate slabs, 6 runs (at most 128 atoms): from 2.5 min (1 face) to 12 min (18 faces) on 16 vCPUs, summing to 34 min.", "r²SCAN single point, 12 runs: from 14 s (40 atoms, 20 k-points) to 7.7 min (100 atoms, 50 k-points, cell with vacuum) on 16 vCPUs (AMD EPYC), summing to 35 min.", "r²SCAN single point, 2 runs (20 atoms, 48 k-points): 18 to 27 s each on 4 vCPUs (AMD EPYC).", "r²SCAN single point, 4 runs (200 atoms, cell with vacuum): from 9.6 min to 13 min (both of those: 30 k-points) on 32 vCPUs (AMD EPYC), summing to 43 min.", "r²SCAN single point, 14 runs: from 12 s (40 atoms, 20 k-points) to 7.1 min (100 atoms, 50 k-points, cell with vacuum) on 16 vCPUs, summing to 36 min.", "r²SCAN single point, 2 runs (20 atoms): 21 s (40 k-points) and 23 s (48 k-points) on 4 vCPUs (AMD EPYC).", "r²SCAN single point with band energies (20 atoms, 24 k-points, bands at 1 k-point): 17 s on 4 vCPUs (AMD EPYC).", "HSE06 single point with band energies (20 atoms, 24 k-points, bands at 3 k-points): 43 s on 16 vCPUs (AMD EPYC).", "Together these used 51 vCPU-hours.", "These runs were for 10 cuts of its faces together."]}}